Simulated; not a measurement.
{"material": "amorphous SiO₂/largely crystalline HfO₂ with an oxide layer of 75% Gd and 25% Be", "family": "dipole layers between amorphous silica and largely crystalline hafnia", "design": {"dopant": "Be", "codopant": "Gd", "share": 75}, "added_cations_1e14_per_cm2": {"Be": 1.81, "Gd": 5.44}, "method": "Learned potentials made this structure. NEP89 quenched the two films, and PET-MAD relaxed them, and then, with every mass set to 25 u, melted the middle of the stack at 5000 K, held it at 3200 K for 4.5 ps, cooled it to 1400 K in 9 ps and then to 100 K, and relaxed it. r²SCAN in VASP at 420 eV (PAW, Γ point, dipole correction) then relaxed it for up to 12 steps, towards 0.12 eV/Å. Atoms tagged 0 stayed where the potentials put them, and those tagged 2 moved as one body. A threshold shift is the vacuum step of a blank, which is the same stack with a layer of HfO₂, less this stack's. The learned potential is poor for open 4f shells, so it melted Y in place of Gd, and only the DFT relaxation tells the two apart. There Gd is trivalent, with its 4f electrons held in the core, so their levels are left out of the gap. Our DFT code has no PAW file of Eu, Gd or Yb with 4f in the core, so VASP calculated these cells. The undoped ones are our DFT code's.", "check_against_measurements": "This method missed its check: for six elements, differences between mean shifts were 0.32 V off, where 0.25 was allowed and predicting no change gives 0.44. That supports a large change's direction, and not its size. The other quantities are unchecked. No measured shift was compared for Be. Measured with Gd alone, in other stacks: about −0.35 V from a cap of unknown dose, though +0.11 V without the gate's silicon overlayer (Caraveo-Frescas et al., Applied Physics Letters, 2012).", "limits": "There is no silicon channel, gate metal or fixed charge, and the layer was put at the interface by hand. The potentials have no explicit long-range electrostatics. PET-MAD's energies favour large dipoles more than r²SCAN's do, so it probably exaggerates differences between layers. The slab's free faces can set its gap. The melt's height is fixed by an assumed volume for each oxide, which the added thickness mostly repeats.", "note": "This is one small glass. Its step scatters from glass to glass by 0.6 to 1.2 V, depending on the layer, so only the mean of many is a prediction. A state's shares are of its weight inside VASP's PAW spheres, and another division would give other shares.", "zero_of_the_shifts": "The blank only adds HfO₂ to HfO₂, which should shift nothing, yet its vacuum step lies 0.26 ± 0.05 V from that of the stack with no layer, for an unknown cause. So the zero of these shifts is unsure by about that much, and those from the blank were mostly more negative than the measured ones.", "threshold_shift_of_all_cells_V": {"mean": -0.339, "standard_error": 0.062, "cells": 125, "mean_from_the_stack_with_no_layer": -0.072}, "r2SCAN": {"vacuum_step_hafnia_less_silica_eV": -1.56, "slab_gap_eV": 4.075, "highest_filled_state_shares": {"O": 0.9, "Si": 0.0, "Hf": 0.09, "Be": 0.0, "Gd": 0.01}, "lowest_empty_state_shares": {"O": 0.17, "Si": 0.0, "Hf": 0.82, "Be": 0.0, "Gd": 0.01}, "threshold_shift_V": -0.217, "largest_force_left_eV_per_angstrom": 0.109, "dopants": {"Be": {"effective_coordination_number": 3.42, "oxygen_bond_angstrom": 1.596, "share_of_its_oxygens_on_Si": 0.5, "share_of_its_oxygens_on_Hf": 0.5}, "Gd": {"effective_coordination_number": 5.79, "oxygen_bond_angstrom": 2.316, "share_of_its_oxygens_on_Si": 0.41, "share_of_its_oxygens_on_Hf": 0.69}}, "Si_O_Si_bridges": 41, "oxygens_on_one_Si": 14, "O_O_bonds": 0}, "structure_from_the_learned_potentials": {"cell_angstrom": [10.5, 10.5, 29.0], "elements": "O O Si O Si Si Si O O O O Si O O O O O O O Si O Si O Si O Si Si O O Si O Si O O O O O Si O O Si O Si Si O O Si O O O O Si Si O O O Si O Si O O O O O O O O Si O Si Si O O O O O Hf O O Hf Hf Hf O O Hf O O O O O Hf O O Hf Hf Hf Hf O O O O O Hf O Hf O O O Hf O O O O O O O Hf Hf Hf Hf Hf O Hf Hf O O O O O O Hf O O Hf O O O Hf O O Hf O O O O Be O O Gd Gd O O O Gd Gd O O Gd O Be O Gd O", "tags": "1010111001001001011010101001001001000011101110100000010011100111011000101121211111112112222112121211112112212112222211111121211111112111122111111111111111111111111", "positions_angstrom": [[3.547, 1.34, 9.903], [4.858, 1.587, 7.527], [5.016, 6.908, 9.421], [4.294, 5.002, 6.605], [8.917, 1.054, 11.013], [0.664, 2.157, 12.681], [4.184, 10.009, 13.365], [9.667, 4.363, 6.01], [8.791, 8.791, 8.153], [7.894, 7.194, 11.667], [9.619, 6.216, 7.673], [8.195, 3.984, 6.63], [4.431, 5.741, 10.532], [8.882, 0.385, 5.058], [7.023, 5.058, 6.274], [8.498, 2.536, 10.596], [2.601, 3.229, 5.794], [0.532, 9.981, 15.588], [6.458, 3.988, 10.201], [2.325, 1.642, 5.895], [8.802, 9.177, 13.705], [7.65, 1.052, 5.904], [5.717, 0.044, 13.362], [9.894, 7.629, 8.409], [6.564, 3.049, 13.922], [5.708, 5.776, 6.862], [1.197, 8.036, 6.134], [10.018, 4.956, 14.812], [0.794, 8.129, 7.731], [0.125, 5.529, 6.579], [4.314, 8.493, 12.786], [8.999, 10.402, 8.159], [2.305, 1.253, 7.498], [5.726, 5.17, 12.601], [0.942, 1.291, 5.152], [7.701, 0.554, 7.456], [5.988, 5.991, 8.45], [3.509, 1.893, 8.404], [4.029, 2.655, 17.426], [5.662, 8.106, 10.208], [5.282, 4.461, 11.162], [0.524, 9.231, 5.281], [3.352, 1.9, 11.411], [0.678, 1.135, 15.598], [10.268, 3.493, 12.861], [8.339, 3.732, 8.227], [0.259, 5.001, 13.335], [3.242, 3.494, 8.414], [4.696, 9.592, 6.97], [5.389, 7.23, 6.2], [7.774, 2.646, 5.851], [4.857, 0.524, 6.269], [4.173, 8.086, 6.878], [8.861, 5.091, 10.383], [3.883, 7.493, 8.372], [3.593, 0.827, 5.286], [8.038, 3.864, 9.815], [3.469, 0.634, 12.403], [9.195, 6.495, 11.125], [1.544, 5.079, 7.239], [6.196, 0.616, 5.371], [7.816, 0.245, 11.863], [1.872, 2.483, 11.667], [10.01, 7.377, 10.004], [0.556, 6.672, 5.513], [9.302, 0.296, 9.666], [4.362, 3.184, 11.579], [10.387, 0.167, 5.638], [2.803, 8.039, 6.017], [2.924, 4.26, 7.009], [5.948, 4.526, 14.155], [10.269, 0.291, 7.249], [5.158, 2.804, 20.297], [8.673, 1.291, 21.114], [6.176, 4.582, 22.118], [7.67, 5.983, 19.309], [1.901, 6.328, 23.095], [5.143, 6.334, 20.668], [2.973, 1.013, 19.354], [1.863, 6.501, 19.337], [7.04, 6.372, 17.26], [5.857, 2.854, 18.244], [8.758, 4.68, 17.147], [8.5, 8.039, 21.134], [9.586, 1.08, 22.872], [10.214, 2.761, 18.992], [3.203, 7.068, 15.034], [6.174, 1.082, 22.125], [8.372, 2.829, 23.219], [3.23, 8.08, 23.056], [7.064, 6.334, 21.5], [7.142, 8.673, 15.745], [1.928, 6.945, 17.344], [1.901, 9.826, 23.098], [4.238, 8.047, 21.349], [7.064, 2.831, 21.5], [1.872, 9.78, 19.276], [8.37, 6.324, 23.215], [9.025, 7.23, 17.066], [0.083, 0.036, 18.995], [0.376, 7.444, 15.344], [0.72, 8.114, 19.665], [9.588, 4.58, 22.86], [5.382, 1.301, 15.446], [4.978, 8.618, 18.27], [3.226, 1.078, 23.046], [0.149, 2.822, 22.156], [5.01, 7.041, 17.084], [7.064, 9.832, 21.503], [8.587, 4.582, 21.164], [3.094, 4.774, 19.236], [8.369, 9.826, 23.226], [0.148, 6.327, 22.159], [0.148, 9.826, 22.168], [6.173, 8.082, 22.127], [0.861, 4.575, 23.932], [4.087, 4.579, 21.152], [4.039, 1.09, 21.144], [6.971, 0.078, 16.248], [9.032, 4.437, 19.161], [0.121, 5.752, 16.591], [4.422, 4.686, 14.659], [9.586, 8.08, 22.868], [9.26, 8.744, 15.542], [3.228, 4.582, 23.044], [2.907, 9.519, 17.417], [9.926, 1.966, 16.086], [2.68, 9.81, 21.233], [5.878, 4.652, 17.632], [6.817, 8.077, 18.475], [3.8, 0.81, 16.518], [5.126, 9.755, 20.49], [0.861, 1.08, 23.942], [8.902, 1.174, 18.826], [3.392, 8.043, 19.43], [2.694, 6.335, 21.26], [7.73, 10.18, 19.622], [1.9, 2.827, 23.093], [0.86, 8.074, 23.94], [8.76, 10.102, 17.172], [2.097, 8.421, 15.824], [7.412, 1.911, 17.28], [0.184, 5.531, 18.843], [2.804, 2.847, 21.259], [1.88, 1.462, 16.642], [8.319, 0.06, 13.384], [5.358, 10.489, 17.608], [3.376, 9.99, 14.831], [3.604, 6.276, 13.138], [8.436, 3.304, 15.348], [1.169, 1.587, 14.103], [6.972, 5.288, 15.158], [7.796, 0.977, 14.555], [9.021, 8.469, 19.0], [6.61, 8.783, 11.979], [7.569, 2.91, 19.495], [10.173, 6.139, 12.365], [3.667, 5.293, 16.614], [1.611, 4.401, 16.784], [6.243, 1.445, 14.097], [10.175, 1.053, 12.041], [1.892, 2.928, 18.464], [1.838, 5.165, 13.328]]}, "structure_after_r2SCAN": {"cell_angstrom": [10.5, 10.5, 29.0], "elements": "O O Si O Si Si Si O O O O Si O O O O O O O Si O Si O Si O Si Si O O Si O Si O O O O O Si O O Si O Si Si O O Si O O O O Si Si O O O Si O Si O O O O O O O O Si O Si Si O O O O O Hf O O Hf Hf Hf O O Hf O O O O O Hf O O Hf Hf Hf Hf O O O O O Hf O Hf O O O Hf O O O O O O O Hf Hf Hf Hf Hf O Hf Hf O O O O O O Hf O O Hf O O O Hf O O Hf O O O O Be O O Gd Gd O O O Gd Gd O O Gd O Be O Gd O", "tags": "1010111001001001011010101001001001000011101110100000010011100111011000101121211111112112222112121211112112212112222211111121211111112111122111111111111111111111111", "positions_angstrom": [[3.552, 1.394, 9.926], [4.858, 1.587, 7.527], [5.027, 6.926, 9.409], [4.294, 5.002, 6.605], [8.989, 1.139, 10.995], [0.692, 2.282, 12.701], [4.272, 10.21, 13.389], [9.667, 4.363, 6.01], [8.791, 8.791, 8.153], [7.953, 7.335, 11.708], [9.619, 6.216, 7.673], [8.195, 3.984, 6.63], [4.446, 5.779, 10.508], [8.882, 0.385, 5.058], [7.023, 5.058, 6.274], [8.597, 2.627, 10.59], [2.601, 3.229, 5.794], [0.689, 10.184, 15.667], [6.461, 3.97, 10.186], [2.325, 1.642, 5.895], [8.963, 9.367, 13.731], [7.65, 1.052, 5.904], [5.794, 0.268, 13.342], [9.894, 7.629, 8.409], [6.693, 3.231, 13.892], [5.708, 5.776, 6.862], [1.197, 8.036, 6.134], [10.202, 5.168, 14.84], [0.794, 8.129, 7.731], [0.125, 5.529, 6.579], [4.386, 8.693, 12.801], [8.999, 10.402, 8.159], [2.305, 1.253, 7.498], [5.824, 5.288, 12.528], [0.942, 1.291, 5.152], [7.701, 0.554, 7.456], [5.988, 5.991, 8.45], [3.509, 1.893, 8.404], [4.237, 2.925, 17.4], [5.689, 8.135, 10.17], [5.315, 4.521, 11.145], [0.524, 9.231, 5.281], [3.356, 2.013, 11.415], [0.81, 1.337, 15.669], [10.288, 3.612, 12.944], [8.339, 3.732, 8.227], [0.355, 5.132, 13.333], [3.242, 3.494, 8.414], [4.696, 9.592, 6.97], [5.389, 7.23, 6.2], [7.774, 2.646, 5.851], [4.857, 0.524, 6.269], [4.173, 8.086, 6.878], [8.787, 5.195, 10.382], [3.883, 7.493, 8.372], [3.593, 0.827, 5.286], [8.046, 3.918, 9.808], [3.478, 0.783, 12.444], [9.204, 6.573, 11.132], [1.544, 5.079, 7.239], [6.196, 0.616, 5.371], [7.885, 0.354, 11.855], [1.878, 2.612, 11.662], [10.041, 7.413, 10.001], [0.556, 6.672, 5.513], [9.324, 0.337, 9.655], [4.382, 3.273, 11.598], [10.387, 0.167, 5.638], [2.803, 8.039, 6.017], [2.924, 4.26, 7.009], [6.095, 4.718, 14.101], [10.269, 0.291, 7.249], [5.363, 3.102, 20.265], [8.882, 1.588, 21.079], [6.383, 4.876, 22.062], [7.853, 6.246, 19.3], [2.108, 6.622, 23.039], [5.346, 6.625, 20.648], [3.227, 1.261, 19.294], [2.055, 6.78, 19.326], [7.222, 6.678, 17.261], [6.054, 3.142, 18.216], [8.942, 4.949, 17.135], [8.691, 8.335, 21.108], [9.794, 1.373, 22.816], [10.375, 3.038, 18.954], [3.31, 7.25, 15.023], [6.382, 1.375, 22.069], [8.58, 3.123, 23.163], [3.438, 8.374, 23.0], [7.271, 6.628, 21.444], [7.293, 8.868, 15.812], [2.076, 7.219, 17.355], [2.109, 10.119, 23.042], [4.453, 8.34, 21.316], [7.272, 3.124, 21.444], [2.076, 10.059, 19.255], [8.578, 6.618, 23.159], [9.209, 7.474, 17.062], [0.298, 0.323, 18.926], [0.544, 7.67, 15.334], [0.956, 8.408, 19.689], [9.795, 4.874, 22.804], [5.522, 1.504, 15.436], [5.164, 8.865, 18.247], [3.434, 1.372, 22.99], [0.357, 3.116, 22.1], [5.21, 7.32, 17.052], [7.272, 10.126, 21.447], [8.788, 4.851, 21.124], [3.323, 5.087, 19.204], [8.577, 10.12, 23.169], [0.356, 6.621, 22.103], [0.356, 10.119, 22.112], [6.381, 8.375, 22.07], [1.069, 4.869, 23.876], [4.302, 4.879, 21.116], [4.258, 1.374, 21.106], [7.126, 0.301, 16.23], [9.219, 4.707, 19.126], [0.3, 5.998, 16.594], [4.577, 4.893, 14.628], [9.794, 8.374, 22.812], [9.434, 8.962, 15.548], [3.436, 4.875, 22.988], [3.078, 9.755, 17.41], [10.051, 2.135, 16.228], [2.891, 10.116, 21.198], [6.093, 4.933, 17.601], [6.986, 8.331, 18.524], [3.97, 1.056, 16.547], [5.334, 10.056, 20.476], [1.068, 1.374, 23.886], [9.115, 1.451, 18.709], [3.596, 8.314, 19.417], [2.91, 6.617, 21.229], [7.949, 10.495, 19.585], [2.108, 3.121, 23.037], [1.067, 8.368, 23.884], [8.916, 10.344, 17.137], [2.258, 8.638, 15.829], [7.544, 2.156, 17.226], [0.376, 5.798, 18.875], [2.995, 3.136, 21.195], [2.059, 1.71, 16.635], [8.416, 0.208, 13.371], [5.54, 10.71, 17.582], [3.511, 10.197, 14.869], [3.693, 6.442, 13.094], [8.604, 3.515, 15.318], [1.198, 1.754, 14.136], [7.13, 5.499, 15.076], [7.923, 1.159, 14.52], [9.252, 8.752, 18.982], [6.624, 8.926, 11.926], [7.761, 3.18, 19.442], [10.202, 6.204, 12.344], [3.871, 5.522, 16.621], [1.774, 4.666, 16.803], [6.361, 1.644, 14.079], [10.236, 1.162, 12.039], [2.088, 3.202, 18.515], [1.931, 5.276, 13.254]]}, "run_times": ["melt and quench of 2 cells with the learned potential PET-MAD, 64 runs (163 atoms): 2,070 to 7,181 s each on 4 vCPUs (AMD EPYC, Intel Xeon).", "r²SCAN relaxation in VASP, 127 runs (163 atoms): 736 to 7,932 s each on 16 vCPUs (AMD EPYC, Intel Xeon).", "HSE06 single point in VASP, 4 runs (163 atoms): 1,262 to 3,246 s each on 16 vCPUs (AMD EPYC)."]}